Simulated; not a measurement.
{"formula": "CdSnAs2", "space_group": "I-42d", "property": "an insulator's gap by self-consistent GW, the same whatever the starting functional", "method": {"name": "QSGW, starting from the crystal as relaxed in HSE06", "program": "VASP 6.6.1; our DFT code", "as_run": ["QSGW, by VASP on top of our DFT code's G₀W₀, on the structure that HSE06 relaxed in our DFT code, without spin–orbit coupling or phonons. Starting from HSE06, the levels and orbitals are iterated in both G and the screening."], "by_quantity": ["band gap, least direct gap: QSGW"], "in_general": "Quasiparticle self-consistent GW iterates the levels and orbitals until they reproduce themselves, so it doesn't depend on the starting functional. Its screening lacks the attraction between electrons and holes and is too weak, so its gaps were 0.55 eV wider than measured ones on average over 154 crystals (Großmann and colleagues, 2025). Spin–orbit coupling and phonons, which both narrow gaps, are left out. Our DFT code calculates the first step and VASP the further cycles. Our own scripts extrapolate the first step in plane waves and k-points, add the cycles' change, corrected for their coarse mesh, and interpolate onto denser bands."}, "notes": ["Spin–orbit coupling on Sn can narrow the gap by tenths of an eV or more where its p or d states form a band edge, above all a degenerate one."], "structure": {"cell": {"a": 6.145, "c": 12.025}, "sites": [["Cd", "4a", 0, 0, 0], ["Sn", "4b", 0, 0, 0.5], ["As", "8d", 0.2558, 0.25, 0.125]], "relaxed_in": "HSE06", "starting_structure": "a calculated one from the Materials Project"}, "values": {"band_gap_by_QSGW_in_eV": 0.27, "least_direct_gap_by_QSGW_in_eV": 0.27}, "notes_on_the_results": {"notes": ["QSGW, by VASP on top of our DFT code's G₀W₀, on the structure that HSE06 relaxed in our DFT code, without spin–orbit coupling or phonons. Starting from HSE06, the levels and orbitals are iterated in both G and the screening.", "Band gap by QSGW: 0.27 eV, direct, at Γ.", "Between the two edge states HSE06 gives a gap of 0.22 eV, one step of GW from it gives 0.24 and QSGW gives 0.27.", "Convergence: the first step is our DFT code's, extrapolated in its k-mesh and basis, with a remainder that is fitted to higher cutoffs in small cells. What the cycles add to it is VASP's, on 8 k-points with the screening cut off at 100 eV. A cutoff of 140 eV with more empty bands iterated, on a coarser mesh, changes that by +0.01 eV, which is included. The numerical error is about ±0.09 eV, its largest part from the first step's extrapolations."], "on_the_method": {"caveats": ["The numerical error is about ±0.09 eV, its largest part from the first step's extrapolations."], "uncertainty_of_the_calculation": {"band gap": "0.09 eV"}}}, "run_times": {"this_calculation": ["Our DFT code, G₀W₀@HSE06 quasiparticle energies with their ground state, 4 runs (8 atoms): from 3.8 min (32 k-points, 580 bands, 100 eV screening cutoff) to 64 min (16 k-points, 1,165 bands, 165 eV screening cutoff) on 16 vCPUs, summing to 88 min.", "Our DFT code, G₀W₀@HSE06 quasiparticle energies with their ground state (8 atoms, 16 k-points, 580 bands, 100 eV screening cutoff): 38 min on 4 vCPUs (Intel Xeon).", "Our DFT code, G₀W₀@HSE06 quasiparticle energies with their ground state (8 atoms, 16 k-points, 2,233 bands, 260 eV screening cutoff): 25 min on 60 vCPUs (AMD EPYC).", "Our DFT code, G₀W₀@HSE06 quasiparticle energies with their ground state, stopped by an error (8 atoms, 4 k-points, 100 eV screening cutoff): 1.9 min on 4 vCPUs (AMD EPYC).", "Our DFT code, r²SCAN single point with band energies (8 atoms, 200 k-points, bands at 11 k-points): 22 s on 4 vCPUs (Intel Xeon)."]}}